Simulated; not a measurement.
{"formula": "Sc2Pt2Zn15", "space_group": "R-3m", "property": "plasma frequency and Fermi velocity", "method": {"name": "r²SCAN", "program": "The DFT code and BoltzTraP2 26.3.1", "known_error": "In our tests on 28 metals, its plasma frequencies missed the measured ones by 13% in the median and were mostly too high, most of all in the magnets Fe and FeSn, at 1.7 and 2.6 times the measured."}, "notes": ["BoltzTraP2 interpolated the bands from 4879 irreducible k-points. The sums over the Fermi surface are at 300 K, without spin–orbit coupling. The plasma frequency is Drude's, unscreened. All electrons are taken to have one mean free path λ, which isn't calculated. Correlations that make electrons heavier are left out."], "structure": {"cell": {"a": 8.783, "c": 12.8}, "sites": [["Sc", "6c", 0, 0, 0.3332], ["Pt", "6c", 0, 0, 0.1142], ["Zn", "9d", 0.5, 0, 0.5], ["Zn", "18f", 0.2912, 0, 0], ["Zn", "18h", 0.1616, 0.8384, 0.4828]], "relaxed_in": "r²SCAN", "starting_structure": "a calculated one from the Alexandria database"}, "values": {"plasma_frequency_eV": 4.25, "rms_fermi_velocity_1e5_m_per_s": 5.31, "resistivity_times_mean_free_path_1e-16_ohm_m2": 15.6, "lowest_plasma_frequency_eV": 3.89, "highest_plasma_frequency_eV": 4.89, "resistivity_times_mean_free_path_along_best_axis_1e-16_ohm_m2": 12.0, "resistivity_times_mean_free_path_along_worst_axis_1e-16_ohm_m2": 18.4}, "ground_state": {"method": "r²SCAN", "program": "dft", "energy_above_hull_meV_per_atom": 43, "magnetic_order": "none"}, "notes_on_the_results": {"notes": ["The plasma frequency is 3.89 eV in the ab plane and 4.89 along c, with a root mean square of 4.25. On their own k-mesh, these sums have 0.37 states per eV and atom at the Fermi level.", "The resistivity times λ is 18.4 × 10⁻¹⁶ Ω m² in the ab plane and 12.0 along c, with a harmonic mean of 15.6."]}, "run_times": {"this_property": ["r²SCAN single point with band energies, 15 runs (19 atoms, 175 k-points): from 19 s (bands at 44 k-points) to 2.4 min (bands at 1,219 k-points) on 16 vCPUs, summing to 23 min.", "BoltzTraP2, band interpolation and Boltzmann transport, 5 runs (19 atoms): from 3 s (6 bands, 44 irreducible k-points) to 23 s (7 bands, 1,794 irreducible k-points) on 4 vCPUs (AMD EPYC), summing to 39 s.", "BoltzTraP2, band interpolation and Boltzmann transport (19 atoms, 7 bands, 4,879 irreducible k-points): 1.7 min on 32 vCPUs (AMD EPYC).", "Together these used 7.1 vCPU-hours."]}}